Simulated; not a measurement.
{"formula": "Ca4MgAu", "space_group": "F-43m", "property": "Mössbauer parameters", "of": {"nucleus": "197Au"}, "method": {"name": "r²SCAN", "program": "dft", "known_error": "Those of linear gold(I) were 11 to 38% too small, and those of square-planar gold(III) up to 1.9 mm/s off, most of all where the measured one is near zero."}, "notes": ["Spin–orbit coupling is left out, which can move the gradients at and beside Au. In our tests it moved some heavy elements' by next to nothing, and Bi's in Bi₂Se₃ by over half.", "The line was fitted to shifts from −1.47 to +2.45 mm/s, so one outside that range may be further off."], "structure": {"cell": {"a": 14.633}, "sites": [["Ca", "16e", 0.0969, 0.0969, 0.0969], ["Ca", "24f", 0.3094, 0, 0], ["Ca", "24g", 0.5556, 0.25, 0.25], ["Mg", "16e", 0.3273, 0.3273, 0.3273], ["Au", "16e", 0.8902, 0.8902, 0.8902]], "relaxed_in": "r²SCAN", "starting_structure": "a calculated one from the Materials Cloud three-dimensional crystals database, as copied in the data set Massive Atomic Diversity"}, "values": {"sites": {"Au": {"isomer_shift_mm_per_s": null, "quadrupole_splitting_mm_per_s": 1.77, "Vzz_1e21_V_per_m2": 16.7, "asymmetry": 0, "Vzz_axis": "along ⟨111⟩"}}}, "ground_state": {"method": "r²SCAN", "program": "dft", "energy_above_hull_meV_per_atom": 0, "magnetic_order": "none"}, "notes_on_the_results": {"notes": ["The parameters are for atoms at rest. Velocities are for the γ ray of 77.3 keV. The splitting has the sign of eQVzz, for the ground level's tabulated quadrupole moment Q of +547 mb (Stone, IAEA, INDC(NDS)-0833, 2021).", "At Au the isomer shift comes out as +7.05 mm/s.", "By Löwdin's projections in the DFT code, Au's d orbitals hold 9.68 electrons, and dxy + dx²−y² − (dxz + dyz)/2 − dz² is 0.00, with z along the axis of Vzz. These counts move charge from anions to cations, so they compare only between sites with like neighbours, and to about 0.03 electron. A positive imbalance makes Vzz more positive, but uneven p orbitals, which aren't counted, often outweigh it.", "The isomer shift is against a source in Pt, from the density at the nucleus by a straight line that is fitted to the measured shifts of 12 sites. It misses those by nearly a fifth of their range, so the shift isn't given as a value."]}, "run_times": {"this_property": ["r²SCAN single point with electric field gradients (24 atoms, 6×6×6 k-mesh): 3.0 min on 4 vCPUs (Intel Xeon).", "r²SCAN single point with electric field gradients on a coarser k-mesh as a check (24 atoms, 5×5×5 k-mesh): 2.2 min on 4 vCPUs (Intel Xeon).", "r²SCAN single point (24 atoms, 5×5×5 k-mesh): 15 s on 16 vCPUs (AMD EPYC).", "Together these used 25 vCPU-minutes."]}}